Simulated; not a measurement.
{"formula": "Y4CuS3", "space_group": "Cmmm", "property": "electric field gradients and quadrupole couplings", "method": {"name": "r²SCAN", "program": "dft", "known_error": "In our tests on 74 crystals, 83 quadrupole couplings of various elements lay typically 10% from the measured ones, and within 25% four times in five, though small ones can be far off."}, "notes": ["The gradients are for atoms at rest. Vzz is the tensor's principal value of largest size. A coupling is the size of eQVzz/h, for the isotope's tabulated quadrupole moment Q (Stone, IAEA, INDC(NDS)-0833, 2021). A site's number counts its element's sites in the structure's order."], "caution": "Some of these results are doubtful; see the notes after them.", "structure": {"cell": {"a": 7.981, "b": 11.202, "c": 3.881}, "sites": [["Y", "4g", 0.2535, 0, 0], ["Y", "4j", 0, 0.2513, 0.5], ["Cu", "2c", 0.5, 0, 0.5], ["S", "2d", 0, 0, 0.5], ["S", "4e", 0.25, 0.25, 0]], "relaxed_in": "r²SCAN", "starting_structure": "a calculated one from the Alexandria database"}, "values": {"sites": {"Y1": {"Vzz_1e21_V_per_m2": 1.91, "asymmetry": 0.85}, "Y2": {"Vzz_1e21_V_per_m2": -3.5, "asymmetry": 0.32}, "Cu": {"Vzz_1e21_V_per_m2": -3.68, "asymmetry": 0.86, "Vzz_axis": "along b (towards a neighbouring Y)", "isotope": "63Cu", "quadrupole_coupling_size_MHz": 19.6, "highest_NQR_line_MHz": 10.9}, "S1": {"Vzz_1e21_V_per_m2": 1.11, "asymmetry": 0.98, "isotope": "33S", "quadrupole_coupling_size_MHz": 1.86, "highest_NQR_line_MHz": 1.07}, "S2": {"Vzz_1e21_V_per_m2": 1.26, "asymmetry": 0.97, "isotope": "33S", "quadrupole_coupling_size_MHz": 2.12, "highest_NQR_line_MHz": 1.21}}}, "ground_state": {"method": "r²SCAN", "program": "dft", "energy_above_hull_meV_per_atom": 35, "magnetic_order": "none"}, "notes_on_the_results": {"notes": ["By Löwdin's projections, Cu's d orbitals hold 9.68 electrons, and dxy + dx²−y² − (dxz + dyz)/2 − dz² is 0.00, with z along the axis of Vzz. These counts move charge from anions to cations, so they compare only between sites with like neighbours, and to about 0.03 electron. A positive imbalance makes Vzz more positive, but uneven p orbitals, which aren't counted, often outweigh it.", "At Y1, Y2, S1 and S2, a coarser mesh of k-points may change the gradient by up to a quarter, or by 0.04 × 10²¹ V/m² where it is small.", "Where the asymmetry is near 1, Vzz's sign and axis say little."]}, "run_times": {"this_property": ["r²SCAN single point with electric field gradients, 2 runs (8 atoms): 10 s (1,024 k-points) and 13 s (2,448 k-points) on 16 vCPUs (AMD EPYC).", "r²SCAN single point (8 atoms, 540 k-points): 23 s on 4 vCPUs (AMD EPYC).", "Together these used 7.7 vCPU-minutes."]}}